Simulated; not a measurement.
{"material": "amorphous Ge₂₇Ga₁₄Si₁₃Te₄₆", "family": "infrared chalcogenide glasses", "design": {"base": "Te", "second": "Si", "second_percent": 13, "third": "Ge", "third_percent": 27, "fourth": "Ga", "fourth_percent": 14}, "nominal_atomic_percent": {"Ga": 14.0, "Ge": 27.0, "Si": 13.0, "Te": 46.0}, "method": "One cell of this glass, which learned potentials quenched from the melt and DFT then relaxed. One cell's values scatter about the glass's. The melts were cooled under a load, which was chosen to bring six trial glasses near their measured densities. So fast a quench leaves more disorder than a real glass has, and the composition may really crystallise or unmix. VASP then calculated the cells in r²SCAN+rVV10 at one k-point, without spin. A cell counts as relaxed if no force is over 0.15 eV/Å. A learned potential proposes how the ions follow a strain or a field, and directions in which it slides are pinned. That can leave one cell's modulus a fifth too high. The moduli are Voigt's averages, an upper bound. Neighbours are counted within 0.4 Å of the sum of their covalent radii but not across four-membered rings, and their means are over the atoms. The mean bond length averages each kind of bond's median. The formation energy is from the elements' crystals and molecules, whose runs had their own cutoff and k-meshes, with no correction. The electrons' responses are plain r²SCAN's. The spectrum is of independent electrons on a finer mesh, with the empty bands raised by HSE06's shift. Tauc's line is fitted where α is 100,000 to 400,000 per cm. The index is at 1550 nm, from that spectrum alone. The index leaves out the defects' absorption, below the Tauc gap or under 0.25 eV in r²SCAN. A nearly gapless cell's index can be a fifth from the others'.", "check_against_measurements": {"summary": "Against measurements on chalcogenide films and glasses, this method's mean error, and its root-mean-square error in a change, were: density 3% low and 4% (32 cases, and 1 with no value); Young's modulus 14% low and 20% (32 cases); index 7% high and 11% (18 cases); dielectric constant κ 4% high and 24% (8 cases, and 2 with no value); Tauc gap 22% low and 29% (27 cases). Over amorphous materials of all sorts, they were 1% high and 2% for 50 bond lengths, and 1% high and 13% for 53 coordination numbers. Between like materials the Tauc gap did no better than predicting no change. There were too few cases to judge dielectric constant κ. No formation energy or thermal conductivity was compared.", "properties": {"density": {"bar": "met", "least_change_taken_as_resolved": "10%"}, "Young's modulus": {"bar": "missed, with an error in a change of 20%, against a bar of 13% and 44% for predicting no change", "least_change_taken_as_resolved": "22%"}, "refractive index": {"bar": "missed, with an error in a change of 11%, against a bar of 3.5% and 22% for predicting no change", "least_change_taken_as_resolved": "13%"}, "mean bond length": {"bar": "missed, with an error in a change of 2.7% among films, against a bar of 2% and 22% for predicting no change", "least_change_taken_as_resolved": "4%"}, "mean coordination number": {"bar": "missed, with an error in a change of 13% (15% among films), against a bar of 10% and 69% for predicting no change", "least_change_taken_as_resolved": "17%"}}, "failed": {"Tauc gap, between like materials": "an error in a change of 29%, against a bar of 9% and 24% for predicting no change"}}, "atoms_in_the_cell": {"Ga": 14, "Ge": 27, "Si": 13, "Te": 46}, "density_g_per_cm3": 5.021, "youngs_modulus_gpa": 32.971, "mean_coordination": 3.26, "mean_bond_length_angstrom": 2.588, "formation_energy_ev_per_atom": -0.008, "refractive_index": 4.071, "tauc_gap_ev": 0.597, "bulk_modulus_gpa": 24.214, "shear_modulus_gpa": 12.95, "hse06_gap_between_levels_at_gamma_ev": 0.534, "failures": ["It gave no response to a field. Its gap in r²SCAN is under 0.25 eV, which is too narrow for a finite field."], "structure_from_the_learned_potential": {"cubic_cell_side_angstrom": 14.467, "positions_angstrom": {"Ga": [[3.372, 0.657, 11.232], [5.334, 0.639, 3.872], [7.938, 8.482, 3.192], [14.195, 3.612, 11.969], [9.849, 5.799, 4.14], [1.251, 4.965, 13.221], [4.48, 9.13, 14.307], [12.227, 8.413, 2.04], [3.059, 3.339, 13.551], [2.575, 3.306, 5.139], [10.541, 5.075, 10.415], [2.648, 8.972, 6.431], [9.209, 14.327, 4.647], [9.654, 8.634, 9.643]], "Ge": [[7.237, 5.485, 13.284], [6.298, 13.536, 12.776], [8.096, 4.964, 10.944], [12.888, 14.257, 9.177], [12.553, 10.371, 8.487], [2.777, 6.165, 1.886], [13.952, 5.647, 4.361], [4.843, 1.516, 8.351], [13.924, 7.441, 11.154], [13.423, 9.227, 12.691], [14.117, 8.616, 0.53], [5.539, 9.058, 3.673], [3.014, 5.013, 9.476], [0.113, 1.671, 8.283], [7.745, 7.239, 10.137], [11.293, 13.661, 7.294], [13.474, 8.076, 8.834], [7.0, 1.865, 0.996], [0.607, 6.305, 0.658], [7.268, 3.698, 8.834], [10.823, 11.165, 6.928], [3.844, 8.346, 2.046], [5.113, 0.222, 0.214], [13.13, 4.641, 6.55], [12.528, 12.002, 3.928], [4.237, 11.195, 3.769], [6.648, 4.333, 0.981]], "Si": [[4.27, 4.638, 0.719], [6.498, 9.44, 13.025], [10.496, 10.62, 4.498], [0.044, 11.715, 5.328], [12.014, 11.342, 10.635], [1.072, 9.673, 4.737], [13.559, 5.063, 2.06], [2.337, 10.031, 2.83], [9.433, 2.921, 7.796], [12.076, 1.762, 14.434], [8.89, 1.306, 14.087], [1.014, 10.537, 1.023], [3.611, 12.397, 5.768]], "Te": [[9.426, 8.107, 5.384], [11.189, 5.98, 1.777], [3.484, 2.205, 2.955], [13.622, 2.53, 1.889], [10.042, 9.862, 1.936], [4.37, 3.141, 11.188], [13.481, 1.173, 12.428], [2.682, 10.971, 13.611], [1.604, 13.624, 4.793], [4.301, 3.745, 6.999], [3.53, 11.031, 7.82], [7.49, 6.131, 7.767], [0.458, 4.04, 9.445], [11.206, 6.811, 8.358], [10.642, 14.172, 0.502], [12.332, 5.663, 12.285], [4.781, 12.946, 10.817], [4.708, 6.359, 13.209], [1.944, 6.906, 11.555], [5.425, 14.09, 6.266], [13.612, 12.279, 1.461], [14.23, 11.571, 11.817], [5.511, 12.993, 2.242], [2.115, 5.881, 4.445], [7.723, 1.801, 3.588], [2.341, 0.325, 8.78], [0.107, 2.455, 5.672], [4.938, 7.783, 5.858], [10.693, 3.667, 5.495], [7.375, 5.716, 3.174], [13.316, 8.291, 4.578], [10.566, 13.313, 10.465], [2.585, 0.709, 13.844], [8.3, 11.932, 4.455], [8.888, 0.438, 7.291], [8.663, 10.551, 8.201], [10.23, 3.42, 13.895], [8.275, 7.812, 13.915], [11.857, 0.017, 4.622], [7.872, 11.561, 13.419], [7.838, 0.971, 11.853], [1.178, 7.121, 7.676], [11.293, 2.701, 9.464], [5.809, 8.943, 10.617], [14.447, 12.022, 7.909], [10.82, 9.598, 12.036]]}}, "structure_relaxed_by_dft": {"cubic_cell_side_angstrom": 14.476, "positions_angstrom": {"Ga": [[3.429, 0.701, 11.186], [5.258, 0.471, 3.856], [7.886, 8.477, 3.284], [14.195, 3.765, 12.042], [9.902, 5.91, 4.2], [1.395, 4.921, 13.256], [4.469, 9.108, 14.321], [12.234, 8.414, 2.041], [3.247, 3.384, 13.56], [2.548, 3.225, 5.157], [10.554, 5.148, 10.382], [2.641, 8.892, 6.476], [9.153, 14.279, 4.607], [9.627, 8.761, 9.676]], "Ge": [[7.296, 5.59, 13.327], [6.253, 13.621, 12.728], [8.124, 5.012, 10.968], [12.875, 14.191, 9.196], [12.52, 10.438, 8.539], [2.824, 6.107, 1.902], [13.952, 5.556, 4.357], [4.836, 1.443, 8.35], [13.921, 7.513, 11.126], [13.478, 9.304, 12.687], [14.157, 8.627, 0.539], [5.51, 9.001, 3.775], [2.968, 5.133, 9.461], [0.089, 1.659, 8.381], [7.727, 7.314, 10.172], [11.31, 13.706, 7.247], [13.44, 8.13, 8.794], [6.977, 1.924, 0.948], [0.641, 6.305, 0.649], [7.257, 3.677, 8.928], [10.797, 11.236, 6.957], [3.887, 8.302, 2.07], [5.101, 0.213, 0.228], [13.063, 4.557, 6.544], [12.577, 11.905, 3.934], [4.213, 11.089, 3.886], [6.888, 4.409, 1.035]], "Si": [[4.453, 4.633, 0.757], [6.482, 9.532, 13.031], [10.446, 10.63, 4.563], [0.089, 11.65, 5.321], [12.014, 11.484, 10.669], [1.064, 9.571, 4.762], [13.559, 5.056, 2.023], [2.336, 9.951, 2.874], [9.395, 2.965, 7.699], [12.184, 1.764, 14.326], [8.914, 1.339, 14.1], [1.037, 10.545, 1.074], [3.611, 12.271, 5.861]], "Te": [[9.337, 8.206, 5.505], [11.18, 5.976, 1.803], [3.463, 2.152, 2.972], [13.793, 2.53, 1.723], [9.971, 9.797, 2.012], [4.458, 3.193, 11.121], [13.553, 1.245, 12.275], [2.657, 10.957, 13.621], [1.67, 13.558, 4.804], [4.296, 3.669, 6.989], [3.508, 10.924, 7.928], [7.416, 6.116, 7.83], [0.446, 4.047, 9.468], [11.132, 6.875, 8.355], [10.737, 14.204, 0.409], [12.283, 5.791, 12.284], [4.849, 13.007, 10.679], [4.748, 6.375, 13.236], [1.93, 6.898, 11.537], [5.433, 13.979, 6.298], [13.703, 12.339, 1.483], [14.26, 11.689, 11.859], [5.281, 12.869, 2.229], [2.111, 5.805, 4.463], [7.632, 1.718, 3.552], [2.317, 0.263, 8.788], [0.077, 2.359, 5.747], [4.913, 7.653, 5.923], [10.681, 3.652, 5.36], [7.401, 5.763, 3.306], [13.303, 8.208, 4.588], [10.483, 13.423, 10.49], [2.637, 0.74, 13.749], [8.21, 11.887, 4.412], [8.917, 0.428, 7.294], [8.573, 10.64, 8.177], [10.322, 3.407, 13.85], [8.34, 7.945, 13.799], [11.81, 14.416, 4.527], [7.86, 11.644, 13.389], [7.875, 1.031, 11.834], [1.151, 7.062, 7.719], [11.251, 2.785, 9.383], [5.764, 9.008, 10.619], [0.012, 11.99, 7.877], [10.848, 9.723, 12.069]]}}, "run_times": ["melt and quench on a learned NEP in LAMMPS, and an anneal on PET-MAD-S 1.6, 6 runs (100 atoms): 1,150 to 1,248 s each on 4 vCPUs (AMD EPYC).", "r²SCAN+rVV10 relaxation in VASP, 6 runs (100 atoms): 273 to 587 s each on 16 vCPUs (AMD EPYC, Intel Xeon).", "r²SCAN response to a field in VASP, 2 runs (100 atoms): 1,452 to 2,458 s each on 16 vCPUs (AMD EPYC, Intel Xeon).", "r²SCAN+rVV10 force constants in VASP, 2 runs (100 atoms): 619 to 756 s each on 16 vCPUs (AMD EPYC).", "r²SCAN+rVV10 elastic constants in VASP, 6 runs (100 atoms): 592 to 1,948 s each on 16 vCPUs (AMD EPYC, Intel Xeon).", "HSE06 levels in VASP, 4 runs (100 atoms): 164 to 214 s each on 16 vCPUs (AMD EPYC, Intel Xeon).", "r²SCAN optical spectrum in VASP, 4 runs (100 atoms): 373 to 1,082 s each on 16 vCPUs (AMD EPYC, Intel Xeon).", "r²SCAN response to a field in VASP, with no result, 2 runs: 61 to 99 s each on 16 vCPUs (AMD EPYC, Intel Xeon)."]}